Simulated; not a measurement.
{"formula": "C16H8F4N2", "space_group": "C2/c", "property": "spin–orbit splittings at the band edges", "method": {"name": "r²SCAN with spin–orbit coupling", "program": "dft", "known_error": "In our tests on 11 semiconductors with no atom heavier than tellurium, r²SCAN's split-off energies were typically 5% under the measured ones (in Carrier and Wei, arXiv:cond-mat/0403409), while its gaps are usually too narrow, and its spin splittings have had only one test against measurement (Sakano et al., arXiv:1205.3005)."}, "notes": ["The bands, and so the gap, were made self-consistent with spin–orbit coupling, with no atom moved.", "The crystal has an inversion, which with time reversal keeps every level twofold, so no band's spins are split.", "Coordinates of k are in the reciprocal axes of the conventional cell.", "The remaining notes are on the crystal's structure and ground state.", "In a crystal of molecules, the gap in r²SCAN+rVV10 was typically 35 to 45% narrower than by G₀W₀ in our tests."], "values": {"r²SCAN_gap_without_the_coupling_eV": 3.23, "r²SCAN_gap_with_the_coupling_eV": 3.23, "valence_top_at": "Γ", "conduction_bottom_at": "near k = (0.04, 0.46, 0.04)", "valence_spin_splitting_meV": 0, "valence_spin_splitting_coefficient_α_eV_Å": 0, "conduction_spin_splitting_meV": 0, "conduction_spin_splitting_coefficient_α_eV_Å": 0}, "structure": {"cell": {"a": 16.262, "b": 5.816, "c": 12.192, "beta": 98.57}, "sites": [["C", "8f", 0.001, 0.1832, 0.0703], ["C", "8f", 0.0523, 0.1812, 0.5293], ["C", "8f", 0.055, 0.0017, 0.1035], ["C", "8f", 0.1094, 0.001, 0.7115], ["C", "8f", 0.113, 0.1945, 0.7799], ["C", "8f", 0.1578, 0.1889, 0.2498], ["C", "8f", 0.163, 0.1888, 0.8825], ["C", "8f", 0.2054, 0.1783, 0.3542], ["H", "8f", 0.0765, 0.3462, 0.7545], ["H", "8f", 0.1589, 0.3416, 0.1992], ["H", "8f", 0.1674, 0.337, 0.9372], ["H", "8f", 0.2424, 0.3248, 0.3874], ["N", "8f", 0.2084, 0.0058, 0.9204], ["F", "8f", 0.0038, 0.3627, 0.3622], ["F", "8f", 0.1049, 0.3577, 0.5508]], "relaxed_in": "r²SCAN+rVV10", "starting_structure": "a measured one from the Crystallography Open Database"}, "ground_state": {"method": "r²SCAN+rVV10", "program": "dft", "energy_above_hull_meV_per_atom": 355, "magnetic_order": "none"}, "notes_on_the_results": {"notes": ["Without the coupling, neither edge is a threefold level that lies clear of the other bands, so no split-off energy is given.", "The remaining notes are on the crystal's structure and ground state.", "Its volume ends 8% smaller than in the measured structure from which it began. The calculation leaves out thermal and zero-point expansion."]}, "run_times": {"this_property": ["r²SCAN single point, 2 runs (60 atoms): 4 s (16 k-points) and 26 s (80 k-points) on 16 vCPUs.", "r²SCAN single point with band energies, 2 runs (60 atoms, 16 k-points): 28 s (bands at 57 k-points) and 31 s (bands at 47 k-points) on 16 vCPUs (Intel Xeon).", "r²SCAN+SOC single point with band energies (60 atoms, 16 k-points, with a search for the band edges over many further k-points): 18 s on 16 vCPUs (AMD EPYC).", "Together these used 29 vCPU-minutes."]}}